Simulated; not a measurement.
{"formula": "LiCaIrH6", "space_group": "F-43m", "property": "effective masses", "method": {"name": "r²SCAN without spin–orbit coupling or phonons, as the bare bands' conductivity masses, averaged over each edge's carriers at 300 K", "program": "The DFT code and BoltzTraP2 26.3.1"}, "notes": ["The distance to the next band is the least at one k-point, among the states within 0.1 eV of the edge.", "Spin–orbit coupling on its heavy atoms can change the masses markedly.", "Values are capped at 50 mₑ. A heavier mass is only rough, and the interpolation's noise can make it far too light.", "Coordinates of k are in the reciprocal axes of the conventional cell.", "The remaining notes are on the crystal's structure and ground state.", "The gap in r²SCAN is typically 20 to 30% too narrow, by our tests.", "With spin–orbit coupling a gap in r²SCAN is usually too narrow, so it needn't be nearer the real one than the gap without."], "caution": "Some of these results are doubtful; see the notes after them.", "values": {"electron_mass_mₑ": 0.52, "electron_density_of_states_mass_mₑ": 1.1, "effective_density_of_conduction_states_at_300_K_per_cm3": 2.8e+19, "conduction_bottom_at": "X", "distance_to_the_next_conduction_band_eV": 2.78, "hole_mass_mₑ": 18, "hole_density_of_states_mass_mₑ": "over 50", "valence_top_at": "near k = (0.75, 0.75, 0)", "distance_to_the_next_valence_band_eV": 0.0}, "structure": {"cell": {"a": 7.002}, "sites": [["Li", "4a", 0, 0, 0], ["Ca", "4b", 0.5, 0.5, 0.5], ["Ir", "4c", 0.25, 0.25, 0.25], ["H", "24g", 0.0125, 0.25, 0.25]], "relaxed_in": "r²SCAN", "starting_structure": "a calculated one, made by putting other elements into a structure from the Materials Project or the Crystallography Open Database and relaxing it with the learned potential PET-OMat"}, "ground_state": {"method": "r²SCAN", "program": "dft", "energy_above_hull_meV_per_atom": 0, "magnetic_order": "none"}, "notes_on_the_results": {"notes": ["The valence band comes within 0.02 eV of its top at X too.", "Holes, whose edge lies at a point near k = (0.75, 0.75, 0): 17.9 mₑ in all directions. Their band comes within 0.02 eV of that edge at X, where the gap counts as direct. Their density-of-states mass, with all bands and valleys, is 51 mₑ. At the edge's own wavevector, the next band lies 0.05 eV lower. Among the states within 0.1 eV of the edge, that vertical distance falls to zero.", "HSE06 puts the valence top near k = (0.5, 0.5, 0), so the holes' masses may differ from these."], "on_the_method": {"known_error": "We have no test on bands as narrow as its holes', whose masses depend strongly on the functional, and whose real carriers often hop as small polarons."}}, "run_times": {"this_property": ["r²SCAN single point with band energies, 5 runs (9 atoms, 5×5×5 k-mesh): from 3 s (bands at 1 k-point) to 9 s (bands at 252 k-points) on 4 vCPUs (Intel Xeon), summing to 29 s.", "r²SCAN single point with band energies, 2 runs (9 atoms, 5×5×5 k-mesh, bands at 320 k-points): 4 to 6 s each on 16 vCPUs.", "BoltzTraP2, band interpolation and Boltzmann transport (9 atoms, 6 bands, 437 irreducible k-points): 42 s on 4 vCPUs (AMD EPYC).", "Together these used 7.4 vCPU-minutes."]}}